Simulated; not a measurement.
{"formula": "BaNi2As2", "space_group": "C2/c", "property": "orbital make-up of the electronic states", "method": {"name": "r²SCAN, with Löwdin's projections of the states", "program": "our DFT code", "known_error": "In our tests on 61 crystals, our DFT code and VASP agreed within 0.05 eV on a centre and 1 point on a share nine times in ten, but another choice of orbitals often changes a share by 10 to 60% of itself, and typically moves a centre by 0.1 eV, or by 0.3 for an early metal's d and 0.7 for a metal's p."}, "notes": ["Our DFT code projects the states on free atoms' orbitals, made orthogonal by Löwdin's method, and our own script averages over energy, so counts and shares are approximate.", "A shell's centre is the mean energy of the middle 80% of its filled states, over all its element's atoms, and its marks are the means around their 10% and 90% points. Its count includes its share of the bonds, so a formally empty shell has one too.", "Energies are from the Fermi level, and states are counted down to −12 eV, or −17 for Ba 5p, As 4s and As 4p. A shell may have gaps between its marks, so its centre is a mean and needn't be a level. Weight in a distant band can pull a mark far out, and the centre too.", "Densities of states are of both spins, and are converged to about 5%, except beside narrow peaks and in dips. Those at the Fermi level are averaged over about 0.1 eV, so beside a steep edge they take in its tail.", "The rest of the states lies in shells that aren't named, such as most elements' outer s, or in no orbital, as between the atoms. Most metals' empty p shells aren't projected on, so their neighbours' counts and shares take in part of that weight.", "The empty d shell of Ba is projected on for the shares, and not for the counts.", "The d shell of Ba is wide enough to take in part of the neighbours' states, so its weight at the Fermi level can be too high.", "These states are calculated without spin–orbit coupling, which would split Ba 5p."], "caution": "The crystal's structure or ground state is in some doubt; see the notes after the results.", "structure": {"cell": {"a": 10.782, "b": 6.541, "c": 7.786, "beta": 133.39}, "sites": [["Ba", "4e", 0, 0.124, 0.25], ["Ni", "8f", 0.107, 0.391, 0.9914], ["As", "8f", 0.1853, 0.3696, 0.7736]], "relaxed_in": "r²SCAN", "starting_structure": "a calculated one from the Alexandria database"}, "values": {"filled_shells": {"Ba 5p": {"electrons_per_atom": 6.0, "centre_eV": -13.55, "lower_mark_eV": -14.0, "upper_mark_eV": -12.4}, "Ni 3d": {"electrons_per_atom": 8.9, "centre_eV": -2.1, "lower_mark_eV": -3.8, "upper_mark_eV": -0.8}, "As 4s": {"electrons_per_atom": 1.7, "centre_eV": -11.42, "lower_mark_eV": -12.9, "upper_mark_eV": -7.7}, "As 4p": {"electrons_per_atom": 4.1, "centre_eV": -3.61, "lower_mark_eV": -5.7, "upper_mark_eV": -0.8}}, "states_at_the_fermi_level_per_eV_per_atom": 0.69, "mean_states_per_eV_per_atom_in_ranges_from_the_fermi_level": {"−1.5 to 0 eV": 0.83, "−0.3 to 0 eV": 0.74, "0 to 0.3 eV": 0.63, "0 to 1.5 eV": 0.45}, "shares_at_the_fermi_level_percent": {"Ni 3d": 49, "As 4p": 32, "Ba 5d": 12, "As 4s": 2, "the rest": 5}, "states_at_the_fermi_level_per_eV_per_atom_of_its_element": {"Ba 5d": 0.41, "Ni 3d": 0.84, "As 4s": 0.037, "As 4p": 0.55}}, "ground_state": {"method": "r²SCAN", "program": "our DFT code", "energy_above_hull_meV_per_atom": 15, "magnetic_order": "none"}, "notes_on_the_results": {"notes": ["Within 1.5 eV of the Fermi level the density of states, per eV and atom and averaged over about 0.1 eV, is highest (1.06) at −1.40 eV. It stays above half of that from −2.68 to +0.28 eV, which reaches beyond those 1.5 eV. Within 1.5 eV of the Fermi level it is lowest (0.30) at the upper end of that range.", "The remaining notes are on the crystal's structure and ground state.", "The crystal lies 15 meV per atom above another structure of this formula, one from the Materials Project in space group I4/mmm."]}, "run_times": {"this_property": ["Our DFT code, r²SCAN single point with density of states, 2 runs (10 atoms, 7×7×7 k-mesh, 13×13×13 k-mesh for the density of states): 72 s to 2.5 min each on 16 vCPUs (Intel Xeon).", "Of these, the runs added for the analysis of the shells (methods run: r²SCAN) used 40 vCPU-minutes.", "Of these, the runs added for the analysis of the Fermi level (methods run: r²SCAN) used 19 vCPU-minutes.", "A calculation may also rest on runs that weren't added for it."]}}